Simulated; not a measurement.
{"formula": "YMg4S5", "space_group": "I4/mmm", "property": "optical response and colour of a metal", "method": {"name": "r²SCAN", "program": "dft", "known_error": "In our tests on 21 metals, its reflectance near 633 nm missed the measured one by 4 percentage points in the median, but by 19 to 28 in copper, TiN and AuAl₂, and in an earlier test by 38 in VN."}, "notes": ["The spectrum is that of independent particles, without local fields or spin–orbit coupling. The free electrons' damping isn't calculated, but taken as 0.1 eV. The transitions between bands are smeared by 0.1 eV, and their lifetimes, which would smooth peaks and dips, are left out.", "A reflectance is a flat surface's at normal incidence, and the colour is that of its mirror reflection in daylight. They and ε are means over polarisations. The film is free-standing and has that mean ε, and the sunlight is AM1.5G. The sphere is far smaller than the wavelength, and a value for a range is a mean over photon energy. The dip is the lowest clear local minimum from 390 to 750 nm, and its place is only rough.", "The lowest plasmon is taken as the first energy at which ε₁ rises through zero with an ε₂ under 2, or under 5 if that zero is sharp. The strongest peak of energy loss can lie far higher."], "values": {"unscreened_plasma_energy_of_free_electrons_eV": 2.94, "least_unscreened_plasma_energy_over_polarisations_eV": 0.56, "polarisation_of_plasmon_and_onset": "across c", "lowest_plasmon_eV": 1.56, "interband_onset_eV": 1.01, "width_of_clear_window_above_plasmon_eV": 0.05, "reflectance_percent": {"450 nm": 16, "550 nm": 11, "633 nm": 7, "650 nm": 7}, "permittivity_at_633_nm": {"ε1": 2.8, "ε2": 0.72}, "dip_in_reflectance": {"wavelength_nm": 650, "reflectance_percent": 7}, "interband_ε2": {"0.5 eV": 3.1, "0.75 eV": 2.3, "1 eV": 0.78, "1.25 eV": 1.9, "1.5 eV": 1.2, "2 eV": 0.53, "3 eV": 1.2, "5 eV": 4.1}, "colour_CIELAB": {"L*": 39, "a*": -3, "b*": -12, "C*": 12}, "sunlight_absorbed_by_an_opaque_piece_percent": 73, "daylight_through_a_10_nm_film_percent": 91, "width_of_hyperbolic_range_eV": 0.25, "absorption_of_a_small_sphere_in_water_um2_per_um3": {"400 to 700 nm": 4.4, "700 to 1350 nm": 20}, "mean_interband_ε2_from_800_to_2500_nm": 1.9}, "structure": {"cell": {"a": 3.746, "c": 26.529}, "sites": [["Y", "2a", 0, 0, 0], ["Mg", "4e", 0, 0, 0.2018], ["Mg", "4e", 0, 0, 0.3964], ["S", "2b", 0, 0, 0.5], ["S", "4e", 0, 0, 0.1048], ["S", "4e", 0, 0, 0.2989]], "relaxed_in": "r²SCAN", "starting_structure": "a calculated one from the Alexandria database"}, "ground_state": {"method": "r²SCAN", "program": "dft", "energy_above_hull_meV_per_atom": 70, "magnetic_order": "none"}, "notes_on_the_results": {"notes": ["The free electrons' plasma energy is 2.94 eV (3.6 across c and 0.6 along c). The plasmon is given for light polarised across c, where the crystal conducts best. With the transitions between bands, the lowest plasmon lies at 1.56 eV, where that polarisation's ε₁ rises through zero and ε₂, with the free electrons' part, is 1.2. By axis, the lowest plasmons are: 1.56 eV across c and none under 8 eV (a zero at 0.14 eV is too damped) along c.", "Up to 8 eV, the mean ε₂ of the transitions between bands has local peaks of 4.0 at 0.6 eV, 2.1 at 1.2 eV, 1.8 at 2.8 eV and 10 at 6.8 eV. For light polarised across c, the ε₂ of the transitions between bands first reaches 1 at 1.01 eV. It stays under 1 from the plasmon up to 1.61 eV, which is a clear window of 0.05 eV, less than the transitions are smeared by.", "At 633 nm, by axis, ε is 1.7 + 0.83i across c and 4.9 + 0.49i along c. Depending on the polarisation, it reflects 4% across c and 14% along c, a contrast of 11 points by the unrounded values.", "Between 0.5 and 5 eV, a small sphere of it in water absorbs with its most prominent peak at 1.32 eV, where its cross-section for each volume is 35 μm² per μm³ and ε is −2.5 + 2.3i for the polarisation that absorbs most. The sphere's plasmon needs ε₁ near −3.5 and a small ε₂.", "From 0.3 eV, the lowest energy that is looked at, to 0.55 eV the crystal is hyperbolic: ε₁ is negative for one polarisation and positive for another, and in both larger in size than ε₂. The loss matters least at 0.41 eV, where ε is −65 + 18i across c and 13 + 3.5i along c. Its upper end is set by the positive ε₁, and just beyond it ε is 9.5 + 9.9i along c. The next widest such range is from 0.86 to 1.11 eV."]}, "run_times": {"this_property": ["r²SCAN single point with independent-particle optics (10 atoms, 324 k-points, 162-point k-mesh for the optics, 103 bands, k·p interpolation between the k-points): 40 s on 4 vCPUs (AMD EPYC)."]}}